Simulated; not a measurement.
{"formula": "MnPd5Sn", "space_group": "P4/mmm", "property": "relaxed structure and formation energy", "method": {"name": "r²SCAN", "program": "dft", "known_error": "On magnetic metals in our tests, it missed measured formation enthalpies by 0.08 eV per atom and volumes by 2% on average. Its competing phases and elements may have used any of our builds. Put on one zero, their energies agreed within 0.13 meV per atom in nine of ten, but about one magnetic run in fifty ended in another state."}, "notes": ["A learned potential took the relaxation's first steps, and DFT finished it. No distortion of lower symmetry was looked for, except any that an order of spins or orbitals brings, so the crystal may be unstable against one.", "The values with spin–orbit coupling rest on a further run, with no atom moved and the spins started along c. All the others leave it out.", "The hull is built from a list of measured and predicted phases of these elements, in the same method. Most of those were relaxed by a learned potential and then loosely by DFT, which in a few left the potential's cell as it was.", "In our tests the cohesive energies of 22 transition metals missed by 0.4 eV per atom on average, and a compound carries its elements' errors in proportion.", "The states at the Fermi level are averaged over about 0.1 eV.", "A label such as Pd1 counts that element's sites, in the structure's order.", "The formation energy is relative to antiferromagnetic δ-Mn (lower in r²SCAN than its usual form), fcc Pd (ferromagnetic in r²SCAN, unlike the real metal; the moments lower that metal by about 10 meV per Pd atom) and grey Sn.", "Our list of phases has no other structure of this formula, so none was compared.", "r²SCAN puts grey tin, the reference for Sn, about 0.1 eV per atom too far below white tin, the metal (against the real difference in Mehl et al., arXiv:2010.07168). So a metal's formation energy can be about 0.1 eV too high for each Sn atom, as our fit to measured intermetallics also finds, with a wide scatter. That changes its energy above the hull only where elemental Sn is a competing phase.", "r²SCAN can give a metal moments that are too large, or that the real one lacks, and can choose the wrong order."], "values": {"formation_energy_eV_per_atom": -0.402, "energy_above_hull_meV_per_atom": 78, "cohesive_energy_eV_per_atom": 4.26, "band_gap_eV": 0.0, "states_at_fermi_level_per_eV_per_atom": 0.41, "unenhanced_sommerfeld_coefficient_mJ_per_K2_per_mol_of_atoms": 0.97, "density_g_per_cm3": 10.06, "volume_Å3_per_atom": 16.65, "magnetic_order": "ferromagnetic", "kind_of_order_is_decided_in_this_method": true, "net_moment_μB_per_formula_unit": 4.39, "formation_energy_with_spin_orbit_eV_per_atom": -0.398, "band_gap_with_spin_orbit_eV": 0.0, "states_at_fermi_level_with_spin_orbit_per_eV_per_atom": 0.42, "dimensions_of_bonding": 3, "is_polar": false, "nearest_neighbours_Å": {"Pd–Sn": 2.67, "Mn–Pd": 2.76, "Pd–Pd": 2.76}, "neighbours": {"Mn": "12 Pd (8 at 2.76 and 4 at 2.80 Å) [cuboctahedron]", "Pd1": "8 Pd at 2.76 Å and 4 Mn at 2.80 Å [cuboctahedron]", "Pd2": "2 Sn at 2.67 Å, 2 Mn at 2.76 Å and 6 Pd (2 at 2.76 and 4 at 2.80 Å)", "Sn": "8 Pd at 2.67 Å [distorted cube]"}, "shortest_distances_of_other_pairs_Å": {"Mn–Mn": 3.96, "Sn–Sn": 3.96}, "lowest_mixture_of_other_formulas": [{"formula": "Pd3Sn", "space_group": "Pm-3m", "share_of_atoms": 0.571, "formation_energy_eV_per_atom": -0.5, "structure_is_from": "the Materials Project"}, {"formula": "MnPd2", "space_group": "Pnma", "share_of_atoms": 0.429, "formation_energy_eV_per_atom": -0.454, "structure_is_from": "the Materials Project"}], "energy_above_that_mixture_meV_per_atom": 78}, "structure": {"cell": {"a": 3.959, "c": 7.437}, "sites": [["Mn", "1a", 0, 0, 0], ["Pd", "1c", 0.5, 0.5, 0], ["Pd", "4i", 0, 0.5, 0.2595], ["Sn", "1d", 0.5, 0.5, 0.5]], "relaxed_in": "r²SCAN", "before_relaxation": {"source": "a calculated one from the Alexandria database", "space_group": "P4/mmm", "cell": {"a": 3.964, "c": 7.573}, "sites": [["Mn", "1a", 0, 0, 0], ["Pd", "1c", 0.5, 0.5, 0], ["Pd", "4i", 0, 0.5, 0.2583], ["Sn", "1d", 0.5, 0.5, 0.5]]}}, "run_times": {"relaxation_and_ground_state": ["The learned potential PET-OMat, first guess at the structure, which DFT may not use (7 atoms): 7 s on 4 vCPUs (Intel Xeon).", "r²SCAN single point, 10 runs (spin-polarised): from 9 s (7 atoms, 72 k-points) to 56 s (7 atoms, 810 k-points) on 4 vCPUs (Intel Xeon), summing to 4.7 min.", "r²SCAN single point, 5 runs (spin-polarised): from 18 s (14 atoms, 250 k-points, light settings) to 82 s (28 atoms, 196 k-points) on 16 vCPUs (Intel Xeon), summing to 3.1 min.", "r²SCAN relaxation, 3 runs (spin-polarised): from 9 s (7 atoms, 384 k-points, 7 steps) to 4.4 min (28 atoms, 196 k-points, 6 steps) on 16 vCPUs, summing to 5.7 min.", "r²SCAN single point with band energies (7 atoms, 784 k-points, bands at 175 k-points, spin-polarised): 20 s on 16 vCPUs (Intel Xeon).", "r²SCAN single point with density of states (7 atoms, 144 k-points, 1,152-point k-mesh for the density of states, spin-polarised): 40 s on 4 vCPUs (Intel Xeon).", "r²SCAN+SOC single point with density of states (7 atoms, 144 k-points, 1,152-point k-mesh for the density of states): 41 s on 16 vCPUs (Intel Xeon).", "Together these used 3.0 vCPU-hours."]}}